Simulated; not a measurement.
{"formula": "TiCoSb", "space_group": "F-43m", "property": "surface energy and band edges", "of": {"face": "(1 1 0)", "termination": "TiCoSb, with TiCoSb at 2.07 Å beneath it as cut"}, "method": {"name": "r²SCAN on a slab, with HSE06 for the band edges that are marked so", "program": "dft", "known_error": "In our tests on ten faces, ionisation energies were on average 0.4 eV off in HSE06 and 0.8 in r²SCAN, and up to 1.1 and 1.7 too low (MgO), and seven faces' affinities 0.3 and 0.4 eV off on average, and up to 0.9 and 1.2; the surface energy is untested."}, "notes": ["The slab has no spin, so any moment that Co would take up at the face is left out.", "The band edges are the crystal's own, and leave out the face's states in the gap.", "The cut breaks 16.5 Ti–Sb (2.93 Å), 8.3 Co–Sb (2.53 Å) and 8.3 Ti–Co (2.53 Å) bonds per nm², for the two new faces together.", "The slab is bare and stoichiometric. A learned potential (PET-OMat) chose its cut and starting positions, from which r²SCAN relaxed it, with its middle held. A reconstruction may have been missed.", "The values leave out spin–orbit coupling.", "The remaining notes are on the crystal's structure and ground state.", "The gap in r²SCAN is typically 20 to 30% too narrow, by our tests."], "values": {"surface_energy_J_per_m2": 1.92, "ionisation_energy_eV": 4.57, "electron_affinity_eV": 3.37, "ionisation_energy_hse06_eV": 4.69, "electron_affinity_hse06_eV": 3.29, "gap_at_face_eV": 0.4, "filled_surface_states_above_valence_top_eV": 0.15, "empty_surface_states_below_conduction_bottom_eV": 0.66, "tensile_surface_stress_averaged_over_directions_N_per_m": 1.4, "outer_atoms_move_out_from_slab_middle_A": {"Ti": -0.17, "Co": -0.2, "Sb": 0.2}}, "structure": {"cell": {"a": 5.853}, "sites": [["Ti", "4a", 0, 0, 0], ["Co", "4c", 0.25, 0.25, 0.25], ["Sb", "4b", 0.5, 0.5, 0.5]], "relaxed_in": "r²SCAN", "starting_structure": "a calculated one from the Materials Project", "slab": {"atoms": 33, "thickness_A": 22.8, "surface_cell": {"a": 4.14, "b": 5.85, "gamma": 90.0}}}, "ground_state": {"method": "r²SCAN", "program": "dft", "energy_above_hull_meV_per_atom": 0, "magnetic_order": "none"}, "run_times": {"this_property": ["The learned potential PET-OMat, first guess at the structure, which DFT may not use (3 atoms): 7 s on 4 vCPUs (AMD EPYC).", "The learned potential PET-OMat, screening and relaxations of candidate slabs, 3 runs (at most 128 atoms): from 13 s (1 face) to 81 s (7 faces) on 16 vCPUs (AMD EPYC), summing to 2.0 min.", "r²SCAN relaxation in a fixed cell, 5 runs (cell with vacuum): from 19 s (15 atoms, 16 k-points, 4 steps) to 91 s (24 atoms, 12 k-points, 5 steps) on 4 vCPUs, summing to 4.1 min.", "r²SCAN relaxation in a fixed cell, 6 runs (cell with vacuum): from 14 s (15 atoms, 81 k-points, 4 steps) to 45 s (42 atoms, 49 k-points, 2 steps) on 16 vCPUs (AMD EPYC), summing to 2.9 min.", "r²SCAN single point, 15 runs: from 6 s (3 atoms, 225 k-points) to 4.1 min (30 atoms, 100 k-points, cell with vacuum) on 4 vCPUs, summing to 11 min.", "r²SCAN single point, 7 runs (cell with vacuum): from 22 s (15 atoms, 196 k-points) to 90 s (42 atoms, 100 k-points) on 16 vCPUs (AMD EPYC), summing to 5.0 min.", "r²SCAN single point with band energies (33 atoms, 35 k-points, bands at 33 k-points, cell with vacuum): 62 s on 16 vCPUs (AMD EPYC).", "r²SCAN single point with band energies, 2 runs (3 atoms, bands at 1 k-point): 5 s (7×7×7 k-mesh) and 5 s (5×5×5 k-mesh) on 4 vCPUs (AMD EPYC).", "HSE06 single point with band energies (3 atoms, 7×7×7 k-mesh, bands at 5 k-points): 14 s on 16 vCPUs (AMD EPYC).", "HSE06 single point, 4 runs (cell with vacuum): from 2.6 min (15 atoms, 25 k-points) to 57 min (30 atoms, 16 k-points) on 16 vCPUs (AMD EPYC), summing to 78 min.", "Together these used 25 vCPU-hours.", "These runs were for 4 cuts of its faces together."]}}